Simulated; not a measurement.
{"formula": "Ag2Zn", "space_group": "I4/mmm", "property": "optical response and colour of a metal", "method": {"name": "r²SCAN", "program": "dft", "known_error": "In our tests on 21 metals, its reflectance near 633 nm missed the measured one by 4 percentage points in the median, but by 19 to 28 in copper, TiN and AuAl₂, and in an earlier test by 38 in VN."}, "notes": ["The spectrum is that of independent particles, without local fields or spin–orbit coupling. The free electrons' damping isn't calculated, but taken as 0.1 eV. The transitions between bands are smeared by 0.1 eV, and their lifetimes, which would smooth peaks and dips, are left out.", "A reflectance is a flat surface's at normal incidence, and the colour is that of its mirror reflection in daylight. They and ε are means over polarisations. The film is free-standing and has that mean ε, and the sunlight is AM1.5G. The sphere is far smaller than the wavelength, and a value for a range is a mean over photon energy.", "r²SCAN puts the filled d bands of Ag too high, so any transitions from them begin too low, in a true metal by some tenths of an eV.", "The lowest plasmon is taken as the first energy at which ε₁ rises through zero with an ε₂ under 2, or under 5 if that zero is sharp."], "structure": {"cell": {"a": 2.921, "c": 11.344}, "sites": [["Ag", "4e", 0, 0, 0.3412], ["Zn", "2a", 0, 0, 0]], "relaxed_in": "r²SCAN", "starting_structure": "a calculated one from the Alexandria database"}, "values": {"unscreened_plasma_energy_of_free_electrons_eV": 9.17, "least_unscreened_plasma_energy_over_polarisations_eV": 9.0, "polarisation_of_plasmon_and_onset": "none, as they are those of the mean ε", "lowest_plasmon_eV": null, "interband_onset_eV": null, "reflectance_percent": {"450 nm": 59, "550 nm": 89, "633 nm": 94, "650 nm": 95}, "permittivity_at_633_nm": {"ε1": -18, "ε2": 2.7}, "interband_ε2": {"0.5 eV": 26, "0.75 eV": 21, "1 eV": 9.9, "1.25 eV": 7.8, "1.5 eV": 3.2, "2 eV": 1.6, "3 eV": 6.0, "5 eV": 3.6}, "plasmonic_quality_−ε1/ε2_at_633_nm": 6.9, "colour_CIELAB": {"L*": 95, "a*": -2, "b*": 21, "C*": 21}, "sunlight_absorbed_by_an_opaque_piece_percent": 12, "daylight_through_a_10_nm_film_percent": 51, "width_of_hyperbolic_range_eV": 0.0, "absorption_of_a_small_sphere_in_water_um2_per_um3": {"400 to 700 nm": 27, "700 to 1350 nm": 0.63}, "mean_interband_ε2_from_800_to_2500_nm": 13}, "ground_state": {"method": "r²SCAN", "program": "dft", "energy_above_hull_meV_per_atom": 13, "magnetic_order": "none"}, "notes_on_the_results": {"notes": ["The free electrons' plasma energy is 9.17 eV (9.3 across c and 9.0 along c). The mean ε₁ first rises through zero at 7.20 eV, but with an ε₂ of 2.2 that is too damped to count as a plasmon. With such a loss a zero counts only if its width is under a fifth of its energy, and this one's width is 3.72 eV. The mean ε has no plasmon up to 23 eV.", "Up to 8 eV, the mean ε₂ of the transitions between bands has a local peak of 6.0 at 3.0 eV. It is already over 1 at 0.3 eV, the lowest energy that is looked at, so no onset is given.", "At 633 nm, depending on the polarisation, it reflects 95% across c and 91% along c, a contrast of 4 points.", "The absorption of a small sphere of it in water has no strong, clear peak between 0.5 and 5 eV, but rises to 117 μm² per μm³ by 5 eV. The sphere's plasmon needs ε₁ near −3.5 and a small ε₂.", "From 7.12 eV to 7.31 eV, ε₁ is negative for one polarisation and positive for another. But to count as hyperbolic it has to be larger in size than ε₂ in both, and no such range is 0.05 eV wide. Within that stretch it comes nearest at 7.23 eV, where ε is 0.11 + 2.3i across c and −0.11 + 2.0i along c.", "The remaining notes are on the crystal's structure and ground state.", "The crystal's relaxation began in space group Cmcm with 6 atoms in the primitive cell, and ended within 0.03 Å of the higher symmetry of space group I4/mmm.", "The crystal lies 13 meV per atom above another structure of this formula, one from Alexandria in space group P-62m."]}, "run_times": {"this_property": ["r²SCAN single point with independent-particle optics (3 atoms, 1,125 k-points, 42 bands, k·p interpolation between the k-points): 29 s on 4 vCPUs (Intel Xeon)."]}}